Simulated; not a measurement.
{"formula": "FeNi14P", "space_group": "P4/mmm", "property": "relaxed structure and formation energy", "method": {"name": "r²SCAN", "program": "dft", "known_error": "On magnetic metals in our tests, it missed measured formation enthalpies by 0.08 eV per atom and volumes by 2% on average. Its competing phases and elements may have used any of our builds. Put on one zero, their energies agreed within 0.13 meV per atom in nine of ten, but about one magnetic run in fifty ended in another state."}, "notes": ["A learned potential took the relaxation's first steps, and DFT finished it. No distortion of lower symmetry was looked for, except any that an order of spins or orbitals brings, so the crystal may be unstable against one.", "The hull is built from a list of measured and predicted phases of these elements, in the same method. Most of those were relaxed by a learned potential and then loosely by DFT, which in a few left the potential's cell as it was.", "In our tests the cohesive energies of 22 transition metals missed by 0.4 eV per atom on average, and a compound carries its elements' errors in proportion.", "The states at the Fermi level are averaged over about 0.1 eV.", "A label such as Ni1 counts that element's sites, in the structure's order.", "The formation energy is relative to ferromagnetic bcc Fe, ferromagnetic fcc Ni and black P (measured enthalpies usually start from red P or else from white P, which lies higher).", "Our list of phases has no other structure of this formula, so none was compared.", "r²SCAN puts the magnetic metals Cr, Fe and Co too low in energy beside many of their compounds, so one that has been made can seem unstable, most of all where that element is among its competing phases. In our tests, the formation energies of CoSb, Co₂P, Zr₂Co, HfCo₂, FeGe, FeSi and Cr₃Si lay about 0.1 to 0.2 eV per atom above measured ones, but those of Pt's alloys with Cr or Fe (CrPt₃, FePt, FePt₃ and Fe₃Pt) lay about as far below.", "r²SCAN can give a metal moments that are too large, or that the real one lacks, and can choose the wrong order."], "structure": {"cell": {"a": 4.948, "c": 6.899}, "sites": [["Fe", "1a", 0, 0, 0], ["Ni", "1b", 0, 0, 0.5], ["Ni", "1d", 0.5, 0.5, 0.5], ["Ni", "2e", 0, 0.5, 0.5], ["Ni", "2f", 0, 0.5, 0], ["Ni", "8r", 0.2524, 0.2524, 0.248], ["P", "1c", 0.5, 0.5, 0]], "relaxed_in": "r²SCAN", "before_relaxation": {"source": "a calculated one from the Alexandria database", "space_group": "P4/mmm", "cell": {"a": 5.008, "c": 6.927}, "sites": [["Fe", "1a", 0, 0, 0], ["Ni", "1b", 0, 0, 0.5], ["Ni", "1d", 0.5, 0.5, 0.5], ["Ni", "2e", 0, 0.5, 0.5], ["Ni", "2f", 0, 0.5, 0], ["Ni", "8r", 0.2525, 0.2525, 0.2467], ["P", "1c", 0.5, 0.5, 0]]}}, "values": {"formation_energy_eV_per_atom": -0.072, "energy_above_hull_meV_per_atom": 71, "cohesive_energy_eV_per_atom": 4.65, "band_gap_eV": 0.0, "states_at_fermi_level_per_eV_per_atom": 1.13, "unenhanced_sommerfeld_coefficient_mJ_per_K2_per_mol_of_atoms": 2.66, "density_g_per_cm3": 8.93, "volume_Å3_per_atom": 10.55, "magnetic_order": "ferromagnetic", "kind_of_order_is_decided_in_this_method": true, "net_moment_μB_per_formula_unit": 11.91, "dimensions_of_bonding": 3, "is_polar": false, "nearest_neighbours_Å": {"Ni–P": 2.43, "Ni–Ni": 2.45, "Fe–Ni": 2.46}, "neighbours": {"Fe": "12 Ni (8 at 2.46 and 4 at 2.47 Å) [cuboctahedron]", "Ni1, Ni2 and Ni3": "12 Ni at 2.45 to 2.48 Å [cuboctahedron]", "Ni4": "8 Ni at 2.45 Å, 2 Fe at 2.47 Å and 2 P at 2.47 Å", "Ni5": "1 P at 2.43 Å, 10 Ni at 2.45 to 2.50 Å and 1 Fe at 2.46 Å", "P": "12 Ni (8 at 2.43 and 4 at 2.47 Å) [PNi₁₂ cuboctahedron]"}, "lowest_mixture_of_other_formulas": [{"formula": "FeNi8", "space_group": "I4/mmm", "share_of_atoms": 0.562, "formation_energy_eV_per_atom": -0.06, "structure_is_from": "Alexandria"}, {"formula": "Ni3P", "space_group": "I-4", "share_of_atoms": 0.25, "formation_energy_eV_per_atom": -0.438, "structure_is_from": "the Materials Project"}, {"formula": "Ni", "share_of_atoms": 0.188}], "energy_above_that_mixture_meV_per_atom": 71}, "run_times": {"relaxation_and_ground_state": ["The learned potential PET-OMat, first guess at the structure, which DFT may not use (16 atoms): 9 s on 4 vCPUs (Intel Xeon).", "r²SCAN single point, 8 runs (16 atoms): from 19 s (245 k-points, light settings) to 43 s (256 k-points, spin-polarised, light settings) on 4 vCPUs (Intel Xeon), summing to 3.7 min.", "r²SCAN single point, 7 runs (spin-polarised): from 17 s (32 atoms, 100 k-points, light settings) to 88 s (32 atoms, 96 k-points, light settings) on 16 vCPUs (Intel Xeon), summing to 5.7 min.", "r²SCAN relaxation, 2 runs (spin-polarised): 28 s (16 atoms, 216 k-points, 5 steps) and 53 s (32 atoms, 128 k-points, 6 steps) on 16 vCPUs (Intel Xeon).", "r²SCAN single point (32 atoms, 5×5×5 k-mesh, spin-polarised, light settings): 36 s on 16 vCPUs (Intel Xeon).", "r²SCAN single point with band energies (16 atoms, 1,280 k-points, bands at 144 k-points, spin-polarised): 67 s on 16 vCPUs (Intel Xeon).", "Together these used 2.6 vCPU-hours."]}}